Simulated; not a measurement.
{"formula": "BaCaMnTe3", "space_group": "Pnma", "property": "relaxed structure and formation energy", "method": {"name": "r²SCAN+rVV10", "program": "dft"}, "notes": ["A learned potential took the relaxation's first steps, and DFT finished it. No distortion of lower symmetry was looked for, except any that an order of spins or orbitals brings, so the crystal may be unstable against one.", "The values with spin–orbit coupling rest on a further run, with no atom moved and the spins started along c. All the others leave it out.", "The hull is built from a list of measured and predicted phases of these elements, in the same method. Most of those were relaxed by a learned potential and then loosely by DFT, which in a few left the potential's cell as it was.", "In our tests the cohesive energies of 22 transition metals missed by 0.4 eV per atom on average, and a compound carries its elements' errors in proportion.", "A label such as Te1 counts that element's sites, in the structure's order.", "The formation energy is relative to bcc Ba, fcc Ca, antiferromagnetic δ-Mn (lower in r²SCAN+rVV10 than its usual form) and trigonal Te.", "Our list of phases has no other structure of this formula, so none was compared.", "Its gap is called direct or indirect in the zone of the magnetic cell, which is twice as large as the crystal's primitive cell and folds its bands.", "Without a U, the gap in r²SCAN+rVV10 of a compound with moments on an open d shell can be several times too narrow.", "r²SCAN+rVV10 can choose the wrong magnetic order, or give one to a crystal that really has none."], "structure": {"cell": {"a": 9.483, "b": 4.467, "c": 18.892}, "sites": [["Ba", "4c", 0.2423, 0.25, 0.036], ["Ca", "4c", 0.068, 0.25, 0.7798], ["Mn", "4c", 0.1339, 0.25, 0.3602], ["Te", "4c", 0.0088, 0.25, 0.6031], ["Te", "4c", 0.1961, 0.25, 0.2227], ["Te", "4c", 0.3923, 0.25, 0.4158]], "relaxed_in": "r²SCAN+rVV10", "before_relaxation": {"source": "a calculated one from the Open Quantum Materials Database", "space_group": "Pnma", "cell": {"a": 9.511, "b": 4.519, "c": 18.999}, "sites": [["Ba", "4c", 0.2439, 0.25, 0.0346], ["Ca", "4c", 0.0731, 0.25, 0.7785], ["Mn", "4c", 0.1334, 0.25, 0.3593], ["Te", "4c", 0.01, 0.25, 0.6047], ["Te", "4c", 0.1921, 0.25, 0.2226], ["Te", "4c", 0.3908, 0.25, 0.4143]]}}, "values": {"formation_energy_eV_per_atom": -1.475, "energy_above_hull_meV_per_atom": 71, "cohesive_energy_eV_per_atom": 4.04, "band_gap_eV": 1.45, "gap_is_direct": true, "least_direct_gap_eV": 1.45, "density_g_per_cm3": 5.11, "volume_Å3_per_atom": 33.35, "magnetic_order": "antiferromagnetic", "kind_of_order_is_decided_in_this_method": true, "net_moment_μB_per_formula_unit": 0.0, "formation_energy_with_spin_orbit_eV_per_atom": -1.466, "band_gap_with_spin_orbit_eV": 1.37, "dimensions_of_bonding": 3, "is_polar": false, "nearest_neighbours_Å": {"Mn–Te": 2.66, "Ca–Te": 3.34, "Ba–Te": 3.43}, "neighbours": {"Ba": "7 Te at 3.43 to 3.65 Å", "Ca": "7 Te at 3.34 to 3.43 Å", "Mn": "4 Te (1 at 2.66, 1 at 2.67 and 2 at 2.70 Å) [MnTe₄ tetrahedron, angles 100 to 112°]", "Te1": "2 Mn at 2.70 Å (112° apart), 1 Ca at 3.38 Å and 3 Ba (2 at 3.49 and 1 at 3.65 Å)", "Te2": "1 Mn at 2.66 Å, 4 Ca (2 at 3.34 and 2 at 3.36 Å) and 1 Ba at 3.55 Å", "Te3": "1 Mn at 2.67 Å, 2 Ca at 3.43 Å and 3 Ba (2 at 3.43 and 1 at 3.44 Å)"}, "shortest_distances_of_other_pairs_Å": {"Ca–Mn": 3.91}, "lowest_mixture_of_other_formulas": [{"formula": "Ba2MnTe3", "space_group": "Pnma", "share_of_atoms": 0.5, "formation_energy_eV_per_atom": -1.617, "structure_is_from": "the Materials Project"}, {"formula": "CaTe", "space_group": "Fm-3m", "share_of_atoms": 0.333, "formation_energy_eV_per_atom": -1.927, "structure_is_from": "the Materials Project"}, {"formula": "MnTe", "space_group": "P4/nmm", "share_of_atoms": 0.167, "formation_energy_eV_per_atom": -0.568, "structure_is_from": "our own calculations"}], "energy_above_that_mixture_meV_per_atom": 71}, "notes_on_the_results": {"notes": ["Through its 7 Te, Ba shares edges with 6 Ba, 5 Ca and 3 Mn, and corners with 3 Ca and 4 Mn. Through its 7 Te, Ca shares faces with 2 Ca, edges with 5 Ba, 2 Ca and 4 Mn, and corners with 3 Ba and 4 Ca. Through its 4 Te, Mn shares edges with 3 Ba and 4 Ca, and corners with 4 Ba and 2 Mn (Mn–Te–Mn 112°).", "The MnTe in the mixture lies 12 meV per atom below its usual form, which is in space group P6_3/mmc (COD 1537607)."], "on_the_method": {"known_error": "On compounds with a large volume per atom in our tests, it missed measured formation enthalpies by 0.06 eV per atom and volumes by 1.7% on average. Its competing phases and elements may have used any of our builds. Put on one zero, their energies agreed within 0.13 meV per atom in nine of ten, but about one magnetic run in fifty ended in another state."}}, "run_times": {"relaxation_and_ground_state": ["The learned potential PET-OMat, first guess at the structure, which DFT may not use (24 atoms): 13 s on 4 vCPUs (Intel Xeon).", "r²SCAN+rVV10 single point, 15 runs (spin-polarised): from 14 s (24 atoms, 12 k-points, light settings) to 51 s (48 atoms, 8 k-points, light settings) on 16 vCPUs, summing to 6.4 min.", "r²SCAN+rVV10 relaxation, 2 runs (spin-polarised): 17 s (24 atoms, 12 k-points, 6 steps) and 77 s (48 atoms, 8 k-points, 5 steps) on 16 vCPUs.", "r²SCAN+rVV10 single point with band energies, 3 runs (48 atoms, spin-polarised): from 60 s (6 k-points, bands at 12 k-points) to 6.4 min (24 k-points, bands at 34 k-points) on 16 vCPUs (Intel Xeon), summing to 9.8 min.", "r²SCAN+rVV10+SOC single point with band energies (48 atoms, 6 k-points, bands at 12 k-points): 5.5 min on 16 vCPUs (Intel Xeon).", "Together these used 6.2 vCPU-hours."]}}